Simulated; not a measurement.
{"what": "Modifying a surface, as before an etch: added Br, on a rearranged form of bare C54-TiSi₂(001)", "coverage": "6 Br atoms in the cell, which is 3.8 per nm², or 3/4 for each (1×1) cell of the unreconstructed face", "series": "The coverage changes, through 1, 6, 8, 12, 18 and 24 in the cell.", "method": "Plane-wave PAW DFT in our DFT code, with a smooth cutoff centred on 570 eV, a Γ-centred 3×3 mesh, a dipole correction, and Gaussian smearing of 0.2 eV, extrapolated to zero. Slabs and gases were relaxed in r²SCAN+rVV10. RPBE and rev-vdW-DF2 are single points on the r²SCAN+rVV10 structures and lattice, and of those only rev-vdW-DF2 has dispersion. The cell keeps the untreated lattice, so a modified layer can be strained. Energies have no zero-point, thermal or spin–orbit terms, and none is a barrier. Each slab's energy had a search for lower electronic states, spin-polarised ones included. Each gas is the lowest of a few shapes, in each functional's own lowest spin, which needn't be the measured ground state.", "starting_surface": "Ti₃₂Si₆₄, over 156.7 Å². The slab was cut from the bulk crystal, with 4 atomic layers. The lowest 2 are held at the bulk's places. This four-layer slab takes a slight (2×1) distortion, which is calculated and not a measured one. All that, and any count in its name, describes the surface as it was first made. A further search with nothing added, on learned potentials and then in DFT, found a rearranged form, which is the start here. Its energy against the first, in eV a cell, is -1.05 in r²SCAN+rVV10, -0.67 in RPBE and -0.69 in rev-vdW-DF2. Back bonds broken: 12 Si–Ti and 5 Si–Si. New ones: 1 Ti–Ti, 6 Si–Si and 7 Si–Ti. Atoms other than H, N, O, S and halogens that lie over 1.2 Å from the first places that they best match: 5 Si (up to 3.8 Å; 1 lifted, by up to 1.5) and 2 Ti (up to 3.9 Å). Its top, from which heights count, lies 1.5 Å above the first form's. A real surface needn't have this form.", "search": "Basin hopping with short anneals, on the learned potentials PET-MAD-XS and PET-MAD-S (1.6), which have no spin, tried 5,445 structures, with the added atoms on the surface, in its bonds and beneath it. From the lowest, 200 more were tried on another learned potential. The lowest from a search that began on the surface as it was first made was a start and a candidate too. The lowest structures at a neighbouring coverage (after a further search) and with other added elements were also tried here, first on a learned potential. The surface's own atoms could move, but none was added or lost. A structure didn't count if a molecule had come off, if two like added atoms had bonded, if one lay among the held atoms, or if it stood over 6 Å above the starting top. DFT calculated 22 of them and relaxed 18, with PET-MAD-S choosing the optimiser's steps. DFT ranked them without spin, apart from the few that had a search for lower states, and then tried 17 of the others again with spin. The lowest in this cell needn't be the real surface's form, nor one that it can reach.", "known_errors": "This surface's values haven't been checked against measurements. On elemental metals, r²SCAN+rVV10 overbound 14 measured adatoms by a mean 12% of their bonds (0.41 eV), and RPBE erred by 5%. Against nine measured enthalpies of reactions among main-group gases, the bare electronic energies were off by a mean 2% (0.16 eV) in r²SCAN+rVV10, 8% in RPBE, 5% in rev-vdW-DF2 and 2% in HSE06. Against four of tungsten's fluorides, which also lack spin–orbit coupling, r²SCAN+rVV10 overbound by a mean 7% (0.9 eV). Removal energies haven't been checked against measurements, and aren't etch rates. They can jump by several eV between coverages, with how well the hole heals. Of about 1,600 whose remaining atoms another calculation also reached, a fifth were over 10% lower with the rest in its lowest known form. RPBE's removal energies can be far below the others'. In one test each on Si, TiN and HfO₂, relaxing the slabs in RPBE at its own volume raised them by 1, 5 and 19% (up to 0.65 eV), which closed under a fifth of that difference. A second search, twice as hard and from another seed, ended over 0.05 eV a cell above or below the first in 3 of 78 plain overlayers, and in 33 of 76 rebuilt layers. Those 33 differed by a median 3% of the mean reaction energy (0.04 eV), and four by over 10%. On the same structures and one k-point, VASP differed from our DFT code by a mean 0.7% in both 173 reaction energies (0.01 eV) and 100 removal energies (0.03 eV). Lower structures can still have been missed. A rebuilt layer's shift of levels depends on the structure that its search ended in, which all the methods share. In 76 such layers a second search moved it by a mean 22% (0.24 eV) in r²SCAN+rVV10, and by up to 2 eV, with a change of sign. It moved 78 plain overlayers' shifts by a mean 4%, and seven of those by 0.05 to 0.5 eV.", "doubts": ["Some of these results are doubtful; see the notes after them."], "lowest_structure_in_r²SCAN+rVV10": "Back bonds broken in the cell: 15. Added atoms that lie beneath a neighbour: 0. Atoms other than H, N, O, S and halogens that lie over 1.2 Å from the starting places that they best match: 4 Si (up to 4.1 Å) and 2 Ti (up to 1.6 Å). New bonds among the surface's own atoms: 8 Si–Ti, 6 Si–Si and 1 Ti–Ti. These changes count from the rearranged start. Of the back bonds of the surface as it was first made it breaks fewer (13), so some may only undo that rearrangement.", "reaction_energies_eV (negative is downhill)": [{"reaction": "1/2 Br₂(g) → Br(surface)", "mean_from_the_starting_surface": {"r²SCAN+rVV10": -2.46, "RPBE": -1.92, "rev-vdW-DF2": -2.36}, "methods_on_its_sign": "they agree", "mean_from_1_to_6_in_the_cell": {"r²SCAN+rVV10": -2.45, "RPBE": -1.97, "rev-vdW-DF2": -2.38}}, {"reaction": "Br(g) → Br(surface)", "mean_from_the_starting_surface": {"r²SCAN+rVV10": -3.63, "RPBE": -3.03, "rev-vdW-DF2": -3.6}, "methods_on_its_sign": "they agree"}, {"reaction": "HBr(g) → Br(surface) + 1/2 H₂(g)", "mean_from_the_starting_surface": {"r²SCAN+rVV10": -1.94, "RPBE": -1.44, "rev-vdW-DF2": -1.92}, "methods_on_its_sign": "they agree"}], "taking_off_an_atom": {"about": "The energy to take one atom of the surface into the gas, alone or with ligands from within 5 Å. PET-MAD-S ranked up to 12 unlike atoms that have enough within that reach, mostly with only their own and the nearest others, and DFT relaxed what the easiest of those left behind. That had no further search, so each value is an upper bound on its reaction's energy in this cell. A lone atom was taken from a modified site. Bonds and moves are net changes, since a like atom can drop into the hole. Only these products were tried.", "from_this_surface": [{"leaves_as": "TiBr(g)", "its_unpaired_electrons_in_r²SCAN+rVV10": 3, "energy_eV": {"r²SCAN+rVV10": 5.94, "RPBE": 5.26, "rev-vdW-DF2": 6.31}, "methods_on_the_sign": "they agree", "bonds_cut": {"Si–Ti": 7}, "net_bonds_gained_by_the_rest": {"Si–Si": 1}, "its_ligands": "It had 1 of its 1 ligand already.", "atoms_tried": 7, "largest_move_of_the_rest_Å": 0.69, "doubts": ["Some of these results are doubtful; see the notes after them."], "notes_on_the_results": {"doubts": ["It's magnetic in r²SCAN+rVV10 (1.6 μB over all atoms) but hardly or not at all in rev-vdW-DF2, so that may be r²SCAN's known excess of magnetism."]}}], "from_the_starting_surface": [{"leaves_as": "Ti(g)", "its_unpaired_electrons_in_r²SCAN+rVV10": 4, "energy_eV": {"r²SCAN+rVV10": 6.74, "RPBE": 6.46, "rev-vdW-DF2": 7.1}, "methods_on_the_sign": "they agree", "bonds_cut": {"Ti–Ti": 1, "Si–Ti": 6}, "atoms_tried": 8, "largest_move_of_the_rest_Å": 0.59}]}, "the_modified_layer": {"about": "All in r²SCAN+rVV10, as means over each group. For the surface's own atoms, two numbers are the values before and after the modification. Bonds are judged by distance. A back bond joins two of the starting surface's atoms, other than H and terminal groups, and counts as broken once it's 25% longer or another atom has gone into it. ICOHP (more negative for a stronger covalent bond, and not a bond energy) and the bond order ICOBI come from our DFT code's own, still provisional projection, and compare only between bonds of the same elements. Bader's charges are left out where their basins are in doubt. Löwdin's depend on the projection, and show only trends.", "added_atoms": [{"atoms": "3 Br, bonded to 1 Ti", "height_over_those_Å": 2.36, "Bader_charge_e": -0.55, "Löwdin_charge_e": -0.27, "Br–Ti": {"length_Å": 2.408, "ICOHP_eV": -3.99, "ICOBI": 0.84}}, {"atoms": "3 Br, bonded to 2 Ti", "height_over_those_Å": 1.9, "Bader_charge_e": -0.6, "Löwdin_charge_e": -0.24, "Br–Ti": {"length_Å": 2.581, "range_Å": [2.55, 2.63], "ICOHP_eV": -2.59, "ICOBI": 0.49}}], "lowest_and_highest_added_atom_over_the_starting_top_Å": [0.95, 1.08], "mean_distance_to_the_nearest_like_added_atom_Å": {"Br": 3.95}, "the_surface's_atoms": [{"atoms": "6 Ti, bonded to 1 Br of the added atoms", "rise_Å": 0.14, "Bader_charge_e": [1.26, 1.36], "change_of_Löwdin_charge_e": -0.01, "back_bonds_an_atom": {"before": 6.5, "kept": 6.0, "broken": 0.5, "new": {"Si": 1.5, "Ti": 0.2}}, "kept_back_bonds": {"to": "Si, Ti", "length_Å": [2.636, 2.706], "ICOHP_eV": [-1.93, -1.63], "ICOBI": [0.418, 0.335]}}, {"atoms": "1 Ti, bonded to 3 Br of the added atoms", "rise_Å": 1.32, "Bader_charge_e": [1.2, 1.43], "change_of_Löwdin_charge_e": 0.16, "size_of_the_Hirshfeld_moment_μB": [0, 0.82], "back_bonds_an_atom": {"before": 7.0, "kept": 2.0, "broken": 5.0, "new": {"Si": 1.0, "Ti": 1.0}}, "kept_back_bonds": {"to": "Si", "length_Å": [2.594, 2.608], "ICOHP_eV": [-2.21, -2.16], "ICOBI": [0.462, 0.444]}}], "broken_back_bonds_in_the_cell": 15, "the_cell's_net_and_summed_absolute_moments_μB": {"after": [1.66, 1.7]}}, "levels_eV": {"work_function_before_and_after": {"r²SCAN+rVV10": [4.5, 5.21], "RPBE": [4.3, 4.97], "rev-vdW-DF2": [4.58, 5.22]}, "its_change": {"r²SCAN+rVV10": 0.71, "RPBE": 0.67, "rev-vdW-DF2": 0.64}}, "other_structures": {"others_that_r²SCAN+rVV10_relaxed_to_within_0.01_to_0.2_eV_a_cell": 4, "some_with_other_sites_or_bonds (which needn't be the next lowest)": [{"r²SCAN+rVV10_energy_above_this_one_eV_a_cell": 0.01, "added_atoms": "6 Br bonded to 1 Ti. Broken bonds of the surface's own: 13. New ones: 21."}, {"r²SCAN+rVV10_energy_above_this_one_eV_a_cell": 1.71, "added_atoms": "3 Br bonded to 1 Ti; 2 Br bonded to 1 Si and 1 Ti; 1 Br bonded to 2 Ti. Broken bonds of the surface's own: 0."}]}, "structure": {"about": "Relaxed in r²SCAN+rVV10, in Cartesian Å, and without its 48 deepest atoms.", "cell": [[12.547, 0.0, 0.0], [-1.763, 12.492, 0.0], [0.0, 0.0, 26.0]], "added": ["Br 2.90 12.00 11.05", "Br 8.22 0.82 11.04", "Br 5.27 3.42 10.99", "Br 9.85 9.87 10.96", "Br 5.95 8.69 10.93", "Br 8.81 5.35 10.93"], "others": ["Ti 6.03 1.25 9.69", "Ti 2.26 11.66 8.61", "Ti 10.30 10.10 8.60", "Ti 9.42 5.46 8.60", "Si -0.33 11.96 8.58", "Si -0.50 5.23 8.56", "Ti 5.86 8.65 8.54", "Ti 8.66 0.77 8.53", "Ti 5.01 3.96 8.50", "Si 11.24 7.54 8.44", "Si 0.44 9.59 8.42", "Ti 1.38 7.04 8.40", "Si 11.28 0.07 8.38", "Si 5.05 11.18 8.36", "Si 4.15 6.44 8.36", "Si 2.29 4.64 8.36", "Si 10.02 2.99 8.36", "Si 3.10 9.23 8.35", "Si 6.69 6.16 8.33", "Si 8.63 7.91 8.31", "Si 7.59 10.77 8.30", "Si 7.47 3.03 8.28", "Si 4.09 1.65 8.12", "Si 0.42 2.32 8.09", "Ti 2.70 3.10 6.35", "Ti 7.17 4.68 6.33", "Ti 6.24 0.06 6.32", "Si 10.82 8.82 6.31", "Ti 10.80 1.56 6.31", "Si 0.87 8.36 6.30", "Si 9.89 11.40 6.29", "Ti 3.60 7.83 6.29", "Si 2.75 10.43 6.29", "Si 5.35 9.94 6.29", "Ti 8.09 9.35 6.28", "Si 4.48 5.22 6.28", "Si 9.91 4.19 6.28", "Si 5.46 2.63 6.27", "Si 8.97 6.73 6.27", "Si 1.04 0.91 6.27", "Si 6.32 7.32 6.26", "Si 1.80 5.73 6.26", "Si 7.22 11.97 6.26", "Si 8.11 2.01 6.25", "Si -0.12 3.76 6.25", "Si 3.51 0.41 6.25", "Ti -0.88 6.25 6.25", "Ti 0.02 10.91 6.25"]}, "notes_on_the_results": {"doubts": ["It's magnetic in r²SCAN+rVV10 (1.7 μB over all atoms) but hardly or not at all in RPBE, so that may be r²SCAN's known excess of magnetism."]}, "run_times": ["r²SCAN+rVV10 relaxation of the starting surface in our DFT code, with other functionals' single points, 2 runs (96 atoms): 1,681 to 2,673 s each on 16 vCPUs (AMD EPYC, Intel Xeon).", "r²SCAN+rVV10 relaxations of a gas in our DFT code, with other functionals' single points, 6 runs (1 to 2 atoms): 29 to 1,545 s each on 8 vCPUs (AMD EPYC, AMD EPYC 9755).", "r²SCAN+rVV10 relaxations with the treatment undone, in our DFT code (96 atoms): 176 s on 32 vCPUs (AMD EPYC 9755).", "r²SCAN+rVV10 relaxations of the surfaces that products leave behind, in our DFT code, with other functionals' single points, 2 runs (95 to 100 atoms): 3,716 to 4,772 s each on 32 vCPUs (Intel Xeon).", "basin hopping on the learned potentials PET-MAD-XS and PET-MAD-S (1.6), 5 runs (102 atoms): 1,034 to 1,330 s each on 16 vCPUs (AMD EPYC, Intel Xeon).", "random changes to structures, with no calculation: 8 s on 4 vCPUs (AMD EPYC).", "relaxations with a learned potential, and not DFT, 3 runs (102 atoms): 2 to 23 s each on one shared H100.", "r²SCAN+rVV10 relaxations of a coverage's candidates in our DFT code, with other functionals' single points, 2 runs (102 atoms): 5,904 to 9,909 s each on 32 vCPUs (AMD EPYC).", "a look for atoms to remove, on the learned potential PET-MAD-S (1.6): 96 s on 32 vCPUs (AMD EPYC 9755)."]}